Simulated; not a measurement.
{"formula": "CsAgO", "space_group": "I4/mmm", "property": "point defect", "of": {"defect": "Ag vacancy"}, "method": {"name": "HSE06 supercell at one k-point, with the atoms held where r²SCAN+rVV10 left them after a search in PBEsol, and corrected for its size", "program": "VASP 6.6.1, with our DFT code for the band gap and the permittivities, and pydefect 0.10.1 for the correction", "known_error": "This sort of defect wasn't checked systematically, but donors' levels deeper than 0.1 eV were 0.3 eV from measured ones on average, and anion vacancies' 0.5 eV; it binds localised holes less deeply than our study in r²SCAN, by up to 2 eV in the widest gaps."}, "notes": ["Charges from +3 to −1 were calculated, in a supercell of 48 atoms whose images lie 11.8 Å apart. There, at one mean-value k-point, away from Γ, VASP relaxed 14 defect structures with PBEsol, and then, with r²SCAN+rVV10, the best at each charge that the defect held. A relaxation stops, often at its first step in the second functional, once it is predicted to gain under 4 meV more in the first or 8 meV in the second, and that gain is counted. One that runs out of steps may have up to 50 meV left. The size correction (after Kumagai and Oba) uses a static permittivity of 6.4 to 7.0 by axis.", "The remaining notes are on the crystal's structure and ground state.", "A measured crystal that otherwise matches it is reported with a distortion to a lower symmetry, which the calculated one lacks.", "r²SCAN+rVV10 puts Cu's and Ag's filled d levels too high, so such a compound's gap is typically 0.8 to 1.5 eV too narrow, and can close."], "caution": "Some of these results are doubtful; see the notes after them.", "values": {"stable_charges": null, "transition_levels": null}, "structure": {"cell": {"a": 10.131, "c": 6.129}, "sites": [["Cs", "8i", 0.3036, 0, 0], ["Ag", "8h", 0.3572, 0.3572, 0], ["O", "8j", 0.2144, 0.5, 0]], "relaxed_in": "r²SCAN+rVV10", "starting_structure": "a measured one from the Crystallography Open Database"}, "ground_state": {"method": "r²SCAN+rVV10", "program": "our DFT code", "energy_above_hull_meV_per_atom": 0, "magnetic_order": "none"}, "notes_on_the_results": {"notes": ["VASP then ran HSE06 on four of the defect's structures and on the perfect cell, with the atoms held. Those are the states that were stable in r²SCAN or might become so, and the hybrid hasn't tested any other charge. The valence-band top is the perfect cell's highest level, moved by r²SCAN's step from its k-point to the true top, and the gap of 2.7 eV is HSE06's by our DFT code.", "Its levels in HSE06 aren't settled, since not every run finished soundly.", "Counting from the valence-band top, the study from r²SCAN+rVV10's energies, in the same gap, has (+1/0) unsettled at 0.42 eV; (0/−1) at 1.16 eV. That study's energy at a charge of 0 isn't plain r²SCAN's, whose self-interaction tends to spread a carrier. The trapped hole's energy is taken from its orbital, as calculated in the same structure without that carrier.", "These further numbers aren't settled. By HSE06's own states, at +1, 0 and −1, (+1/0) lies 0.88 eV above the valence-band top, and (0/−1) lies 0.92 eV above the valence-band top.", "The remaining notes are on the crystal's structure and ground state.", "The crystal's relaxation began in space group I4/m with 12 atoms in the primitive cell, and ended within 0.03 Å of the higher symmetry of space group I4/mmm.", "Learned potentials relaxed some other structures of this formula and put them higher, and DFT didn't calculate them, so one may still be lower."]}, "run_times": {"this_property": ["Our DFT code, r²SCAN single point, 2 runs (12 atoms): 8 s (32 k-points) and 17 s (160 k-points) on 4 vCPUs (AMD EPYC).", "Our DFT code, r²SCAN single point with band energies, 2 runs (12 atoms, 32 k-points): 7 s (bands at 3 k-points) and 16 s (bands at 34 k-points) on 4 vCPUs (AMD EPYC).", "Our DFT code, HSE06 single point (12 atoms, 45 k-points): 41 s on 16 vCPUs (AMD EPYC).", "Our DFT code, r²SCAN single point with band energies (12 atoms, 81 k-points, bands at 4 k-points): 13 s on 4 vCPUs (AMD EPYC).", "Our DFT code, r²SCAN DFPT Γ-point phonons, permittivity and Born charges with their ground state (12 atoms, 45 k-points, further k-points of its own for the field's response): 34 s on 16 vCPUs (AMD EPYC).", "pydefect, finite-size charge corrections, 23 runs: 2 to 3 s each on 4 vCPUs, summing to 54 s.", "Its runs, timed or not, include those on the perfect crystal, and the semilocal search for the defect's structures."]}}